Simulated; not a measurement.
{"property": "how strain changes a point defect's energies", "host": "fcc Pt", "formula": "Pt", "defect": "Li on a site of Pt", "symbol": "Li_Pt", "method": "Plane-wave PAW DFT, in a supercell of 108 sites with 6×6×6 k-points, Methfessel–Paxton smearing of 0.2 eV and the defect's own symmetry, at 0 K and without vibrations, dispersion or spin–orbit coupling. It started on that site and was rattled and relaxed, and no other site was searched. PBEsol relaxed the atoms to 0.005 eV/Å without strain, and to 0.01 at each strain of the series. r²SCAN and RPBE each moved the atoms again, without strain. Each method has its own lattice and elastic constants, and its cutoff's middle is 390 eV in PBEsol, 570 eV in r²SCAN and 390 eV in RPBE. Each relaxed cell was searched for lower electronic states of that symmetry. A strained one starts from the unstrained structure and magnetic order, so another form may come lower under strain. Dipoles come from the stress less the perfect supercell's, averaged over the defect's own symmetry.", "known_error": "On about 4×4×4 k-points the main method (PBEsol, or RPBE in Fe, Co and Ni) missed 63 measured volumes of solutes and vacancies in elemental metals by just over 25% of their mean size on average, with every clear sign right, which narrowly fails a mark that was set beforehand. It was worst in iron and for both vacancies that were checked, whose contractions came out about twice the measured ones. No compound was checked. The series' departures from straight lines depend on the k-mesh, and are unsure.", "definitions": "Strain and stress are positive in tension. The conventional cell's a lies along x and its b in the plane of x and y, and tensors are listed as xx, yy, zz, yz, xz and xy. The elastic dipole is minus the formation energy's slope in the strain, with the atoms' chemical potentials fixed. The relaxation volume is that energy's slope in the pressure, where 1 Å³ is 6.24 meV/GPa. It's the crystal's change of volume at a fixed number of sites. An atom's listed neighbours are only its nearest, and may leave out bonds that are over about a tenth longer. Under biaxial strain the crystal is a film on the named plane with a free face, and under uniaxial stress a bar along the named direction with free sides, both by linear elasticity.", "notes": ["r²SCAN has no value for the defect, since the perfect supercell fell into another electronic state."], "host_crystal": {"space_group": "Fm-3m", "a_b_c_Å": {"PBEsol": [3.918, 3.918, 3.918], "r²SCAN": [3.94, 3.94, 3.94], "RPBE": [3.992, 3.992, 3.992]}, "volume_per_atom_Å3": {"PBEsol": 15.03, "r²SCAN": 15.29, "RPBE": 15.91}, "bulk_modulus_GPa": {"PBEsol": 288, "r²SCAN": 272, "RPBE": 231}, "elastic_constants_in_PBEsol_GPa": {"C11": 359, "C12": 253, "C44": 76}}, "structure_in_PBEsol": {"point_group_within_0.04_Å": "m-3m", "in_words": "One Li has 12 Pt at 2.73 Å, and lies on a site of Pt, which in the perfect crystal has 12 neighbours at a mean 2.77 Å.", "nearest_atoms_Å": ["Li 0.00 0.00 0.00", "Pt 1.93 1.93 0.00", "Pt 1.93 0.00 1.93", "Pt 1.93 0.00 -1.93", "Pt -1.93 1.93 0.00", "Pt -1.93 -1.93 0.00", "Pt 0.00 -1.93 -1.93", "Pt -1.93 0.00 1.93", "Pt 0.00 1.93 1.93", "Pt 0.00 -1.93 1.93", "Pt 1.93 -1.93 0.00", "Pt -1.93 0.00 -1.93", "Pt 0.00 1.93 -1.93"]}, "Bader_charges_and_volumes_in_PBEsol": "Li +0.85 e and 3.0 Å³", "elastic_dipole_eV": {"PBEsol": [-6.6, -6.6, -6.6, 0.0, 0.0, 0.0], "RPBE": [-5.4, -5.4, -5.4, 0.0, 0.0, 0.0]}, "relaxation_volume_Å3": {"PBEsol": -3.7, "RPBE": -3.7}, "slopes_of_the_formation_energy": {"meV_per_%_of_biaxial_strain": {"(1 1 1)": {"PBEsol": 52, "RPBE": 40}}, "meV_per_%_of_strain_under_uniaxial_stress": {"[1 0 0]": {"PBEsol": 12, "RPBE": 9}}}, "agreement_of_the_methods": "Each of the defect's volumes and slopes has 2 methods. Of the 3 that aren't close to zero, they agree on every sign, and their range is a median 21% of the largest size.", "series_in_PBEsol": {"hydrostatic_pressure": {"volume_change_%": [-1.5, 0.0, 1.5], "pressure_GPa": [4.5, 0.0, -4.13], "defect": {"change_in_formation_energy_meV": [-107, 0, 93], "mean_distance_from_Li_to_its_12_nearest_Pt_Å": [2.71, 2.726, 2.741]}}, "biaxial_strain_on_(1 1 1)": {"strain_%": [-2.0, -1.0, 0.0, 1.0, 2.0], "stress_GPa": [-8.05, -3.65, 0.0, 3.17, 6.1], "volume_change_per_unit_strain": 0.78, "defect": {"change_in_formation_energy_meV": [-102, -50, 0, 54, 111], "mean_distance_from_Li_to_its_12_nearest_Pt_Å": [2.709, 2.717, 2.726, 2.734, 2.742]}}, "uniaxial_stress_along_[1 0 0]": {"strain_%": [-1.0, 0.0, 1.0], "stress_GPa": [-1.44, 0.0, 1.56], "volume_change_per_unit_strain": 0.17, "defect": {"change_in_formation_energy_meV": [-12, 0, 11], "mean_distance_from_Li_to_its_12_nearest_Pt_Å": [2.724, 2.726, 2.727]}}}, "run_times": ["PBEsol relaxation, in the DFT code (108 atoms): 84 s on 32 vCPUs (AMD EPYC).", "PBEsol relaxation and search for lower states of the perfect supercell, in the DFT code (108 atoms): 134 s on 32 vCPUs (AMD EPYC).", "PBEsol relaxation and search for lower states, in the DFT code (108 atoms): 223 s on 32 vCPUs (AMD EPYC).", "PBEsol relaxations and searches for lower states under strain of the perfect supercell, in the DFT code, 3 runs (108 atoms): 250 to 913 s each on 32 vCPUs (AMD EPYC).", "PBEsol relaxations and searches for lower states under strain, in the DFT code, 3 runs (108 atoms): 394 to 2,093 s each on 32 vCPUs (Intel Xeon).", "r²SCAN relaxation and search for lower states of the perfect supercell, in the DFT code (108 atoms): 487 s on 32 vCPUs (Intel Xeon).", "r²SCAN relaxation and search for lower states, in the DFT code (108 atoms): 731 s on 32 vCPUs (AMD EPYC).", "RPBE relaxation and search for lower states of the perfect supercell, in the DFT code (108 atoms): 155 s on 32 vCPUs (AMD EPYC).", "RPBE relaxation and search for lower states, in the DFT code (108 atoms): 1,113 s on 32 vCPUs (Intel Xeon)."]}